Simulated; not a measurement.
{"formula": "ZnGeO3", "space_group": "Pnma", "property": "vacancy", "of": {"defect": "O vacancy", "site": ["O", "8d", 0.191, 0.5608, 0.6849], "charge": 0}, "method": {"name": "r²SCAN supercell, relaxed in a fixed cell", "program": "dft", "known_error": "In 25 pure metals the vacancy's energy was 0.3 eV from the measured one on average and up to 1.1 eV off, and O's in twelve oxides 0.8 eV and up to 1.9; no alloy or metallic compound was checked, and of magnetic compounds only two oxides, whose O vacancies were 0.3 and 0.9 eV too high."}, "notes": ["It is in a supercell of 80 atoms that repeats every 10.0 Å.", "In the compound the chemical potential of O is at most its element's, and wherever it is lower, the vacancy costs less by as much.", "Only the neutral defect was calculated, though in a crystal with a gap a charged one may cost less.", "An element's sites are numbered in the order in which the structure lists them.", "The remaining notes are on the crystal's structure and ground state.", "The gap in r²SCAN is typically 20 to 30% too narrow, by our tests."], "structure": {"cell": {"a": 5.073, "b": 7.314, "c": 4.992}, "sites": [["Zn", "4c", 0.0393, 0.25, 0.4951], ["Ge", "4a", 0, 0, 0], ["O", "4c", 0.4419, 0.25, 0.6142], ["O", "8d", 0.191, 0.5608, 0.6849]], "relaxed_in": "r²SCAN", "starting_structure": "a calculated one from the Materials Cloud three-dimensional crystals database, as copied in the data set Massive Atomic Diversity"}, "values": {"formation_energy_with_its_atom_put_in_its_element_eV": 4.63, "the_same_with_no_atom_moved_eV": 5.02, "element_as": "O₂ molecules", "change_of_net_moment_muB": 0.0}, "ground_state": {"method": "r²SCAN", "program": "dft", "energy_above_hull_meV_per_atom": 100, "magnetic_order": "none"}, "notes_on_the_results": {"notes": ["Of the sites that DFT relaxed, the cheapest is O2.", "Relaxing moves the nearest atoms: 2 Ge by between 0.18 Å inwards and 0.15 Å outwards; 1 Zn by 0.17 Å inwards.", "The crystal's gap in r²SCAN is 2.76 eV, and the vacancy leaves 2.0 electrons in it, about 1.5 eV above the valence band.", "A learned potential (PET-OMat) gave DFT its first guesses, and found no other low minimum by pushing the atoms around this vacancy. Also relaxed: O1 from a pushed guess, 0.27 eV higher (its largest move is Ge's 0.44 Å, its shortest new contact is Ge–Zn at 2.69 Å and its highest filled level lies about 1.0 eV above the valence band); O1 from its first guess, 0.41 eV higher (its largest move is Zn's 0.49 Å, its shortest new contact is Zn–Zn at 3.19 Å and its highest filled level lies about 1.4 eV above the valence band).", "The remaining notes are on the crystal's structure and ground state.", "Another structure of this formula, one from the Materials Project in space group R-3, lies 84 meV per atom below the crystal."]}, "run_times": {"this_property": ["The learned potential PET-OMat, relaxations of a supercell with a vacancy (79 atoms, 2 defect positions): 49 s on 16 vCPUs (Intel Xeon).", "r²SCAN relaxation in a fixed cell, 5 runs (2×2×2 k-mesh): from 15 s (79 atoms, 6 steps) to 33 s (79 atoms, 8 steps) on 16 vCPUs (AMD EPYC), summing to 2.2 min.", "r²SCAN single point, 11 runs (79 atoms): from 13 s (2×2×2 k-mesh) to 49 s (3×3×3 k-mesh) on 16 vCPUs (AMD EPYC), summing to 4.5 min.", "r²SCAN single point, 2 runs (20 atoms): 8 s (32 k-points) and 13 s (108 k-points) on 4 vCPUs (AMD EPYC).", "Together these used 2.0 vCPU-hours.", "Its runs, timed or not, include those on the perfect crystal, but not any shared ones behind its element's energy."]}}